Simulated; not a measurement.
{"material": "amorphous Co₆₀Fe₂₉Nb₁₁", "nominal_atomic_percent": {"Co": 60.0, "Fe": 29.0, "Nb": 11.0}, "how_its_cells_were_made": "The learned potential PET-OMat-S 1.0 cooled 4 melts of about 100 atoms (starting temperature 1800 to 2000 K) at 14 to 46 K/ps, with its pressure corrected to DFT's, to 45% of their starting temperature, and then to 300 K in a few ps. VASP, in r²SCAN at one k-point, with collinear spin from a ferromagnetic start, then relaxed each glass's atoms and volume at 0 K. So fast a quench leaves more disorder than a real glass has, and the composition may really crystallise or unmix.", "cell": "Number 4 of 4. One cell's values scatter about the glass's.", "atoms_in_the_cell": {"Co": 61, "Fe": 29, "Nb": 11}, "structure": {"method": "A learned potential's quench, relaxed in r²SCAN by VASP.", "cubic_cell_side_angstrom": 10.665, "positions_angstrom": {"Co": [[0.3, 10.58, 10.34], [5.79, 7.53, 1.04], [4.71, 4.27, 9.5], [2.77, 4.73, 6.23], [1.68, 9.16, 1.33], [4.48, 7.4, 9.66], [8.58, 5.21, 8.18], [7.5, 4.94, 5.6], [2.62, 4.97, 1.76], [6.69, 3.26, 1.65], [1.94, 2.9, 2.75], [2.06, 6.37, 7.67], [7.15, 0.48, 8.29], [9.13, 3.89, 1.27], [2.78, 5.76, 9.99], [9.76, 4.3, 5.35], [9.84, 0.91, 8.36], [8.4, 2.36, 4.81], [0.74, 0.23, 2.58], [5.58, 0.42, 10.02], [5.0, 1.13, 6.88], [5.86, 8.91, 2.87], [2.53, 3.99, 8.54], [10.21, 8.33, 0.16], [2.66, 0.49, 10.49], [8.46, 1.79, 2.33], [1.42, 8.37, 6.87], [5.37, 10.62, 4.63], [0.26, 4.82, 2.99], [3.0, 1.01, 1.97], [1.56, 0.97, 4.58], [4.33, 9.5, 0.63], [8.23, 8.5, 2.78], [4.31, 5.8, 7.85], [8.58, 7.61, 8.86], [9.52, 3.35, 9.56], [7.44, 0.06, 3.34], [6.89, 9.92, 0.96], [4.11, 8.02, 7.36], [9.89, 6.63, 6.92], [7.26, 0.68, 5.82], [2.17, 2.07, 6.79], [8.22, 4.27, 3.38], [4.27, 3.18, 2.32], [6.18, 3.04, 5.83], [2.11, 7.13, 3.1], [6.01, 2.46, 8.63], [6.82, 6.69, 3.77], [0.78, 4.42, 10.32], [1.06, 2.17, 9.13], [5.09, 2.42, 0.24], [4.35, 3.41, 7.11], [6.34, 4.66, 7.69], [8.66, 9.91, 9.75], [6.36, 2.16, 3.7], [3.12, 7.28, 5.31], [4.11, 9.91, 8.7], [4.86, 5.13, 0.92], [3.16, 4.9, 3.96], [1.35, 9.1, 4.54], [7.1, 5.6, 1.45]], "Fe": [[1.71, 0.07, 8.33], [4.51, 6.69, 3.18], [9.86, 8.53, 5.52], [0.24, 6.56, 9.06], [9.34, 10.29, 1.51], [7.49, 8.99, 4.95], [10.47, 8.98, 8.39], [10.34, 2.0, 6.09], [7.99, 7.88, 0.49], [3.64, 1.78, 8.8], [2.82, 3.16, 0.19], [10.57, 8.24, 2.95], [5.07, 5.6, 5.61], [6.43, 8.84, 9.26], [1.33, 3.49, 4.95], [5.75, 4.49, 3.56], [9.17, 6.34, 2.2], [8.98, 6.52, 4.57], [10.34, 2.47, 3.51], [0.37, 10.48, 6.41], [5.88, 9.62, 6.91], [7.17, 4.04, 10.05], [8.5, 9.7, 7.16], [9.65, 0.03, 4.28], [5.17, 8.21, 5.07], [6.58, 6.29, 9.55], [3.39, 7.35, 1.11], [9.08, 5.73, 10.43], [5.34, 0.77, 2.11]], "Nb": [[7.05, 7.18, 6.8], [3.42, 9.53, 3.22], [3.19, 10.16, 6.12], [2.15, 8.49, 9.63], [3.85, 2.11, 4.6], [8.0, 1.63, 10.5], [0.85, 6.53, 1.0], [0.32, 2.14, 0.89], [0.32, 4.2, 7.55], [0.88, 6.25, 5.09], [8.22, 2.73, 7.47]]}}, "density": {"method": "The volume that VASP's r²SCAN gave after the learned potential's quench.", "known_error": "Against 31 measured amorphous metals it was 3% high on average, and its root-mean-square error in a change was 9%.", "g_per_cm3": 8.54}}